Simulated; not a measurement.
{"formula": "Ni4AuS8", "space_group": "F-43m", "property": "orbital make-up of the electronic states", "method": {"name": "r²SCAN, with Löwdin's projections of the states", "program": "our DFT code", "known_error": "In our tests on 61 crystals, our DFT code and VASP agreed within 0.05 eV on a centre and 1 point on a share nine times in ten, but another choice of orbitals often changes a share by 10 to 60% of itself, and typically moves a centre by 0.1 eV, or by 0.3 for an early metal's d and 0.7 for a metal's p."}, "notes": ["Our DFT code projects the states on free atoms' orbitals, made orthogonal by Löwdin's method, and our own script averages over energy, so counts and shares are approximate.", "A shell's centre is the mean energy of the middle 80% of its filled states, over all its element's atoms, and its marks are the means around their 10% and 90% points. Its count includes its share of the bonds, so a formally empty shell has one too.", "Energies are from the Fermi level, and states are counted down to −12 eV, or −17 for S 3p. A shell may have gaps between its marks, so its centre is a mean and needn't be a level. Weight in a distant band can pull a mark far out, and the centre too.", "Densities of states are of both spins, and are converged to about 5%, except beside narrow peaks and in dips. Those at the Fermi level are averaged over about 0.1 eV, so beside a steep edge they take in its tail.", "The rest of the states lies in shells that aren't named, such as most elements' outer s, or in no orbital, as between the atoms. Most metals' empty p shells aren't projected on, so their neighbours' counts and shares take in part of that weight.", "These states are calculated without spin–orbit coupling, which would split Au 5d."], "values": {"filled_shells": {"Ni 3d": {"electrons_per_atom": 8.5, "centre_eV": -3.27, "lower_mark_eV": -5.2, "upper_mark_eV": -1.9}, "Au 5d": {"electrons_per_atom": 9.4, "centre_eV": -4.76, "lower_mark_eV": -6.7, "upper_mark_eV": -2.1}, "S 3p": {"electrons_per_atom": 4.5, "centre_eV": -4.19, "lower_mark_eV": -6.8, "upper_mark_eV": -1.3}}, "states_at_the_fermi_level_per_eV_per_atom": 0.46, "mean_states_per_eV_per_atom_in_ranges_from_the_fermi_level": {"−1.5 to 0 eV": 0.35, "−0.3 to 0 eV": 0.28, "0 to 0.3 eV": 0.77, "0 to 1.5 eV": 0.77}, "shares_at_the_fermi_level_percent": {"S 3p": 51, "Ni 3d": 40, "Au 5d": 2, "the rest": 7}, "states_at_the_fermi_level_per_eV_per_atom_of_its_element": {"Ni 3d": 0.6, "Au 5d": 0.13, "S 3p": 0.38}}, "structure": {"cell": {"a": 9.638}, "sites": [["Ni", "16e", 0.378, 0.378, 0.378], ["Au", "4a", 0, 0, 0], ["S", "16e", 0.1419, 0.1419, 0.1419], ["S", "16e", 0.6119, 0.6119, 0.6119]], "relaxed_in": "r²SCAN", "starting_structure": "a calculated one from the Alexandria database"}, "ground_state": {"method": "r²SCAN", "program": "our DFT code", "energy_above_hull_meV_per_atom": 106, "magnetic_order": "none"}, "notes_on_the_results": {"notes": ["Within 1.5 eV of the Fermi level the density of states, per eV and atom and averaged over about 0.1 eV, is highest (1.25) at +0.75 eV. It stays above half of that from +0.53 to +1.23 eV. Within 1.5 eV of the Fermi level it is lowest (0.000) at the upper end of that range."]}, "run_times": {"this_property": ["Our DFT code, r²SCAN single point with density of states (13 atoms, 7×7×7 k-mesh, 12×12×12 k-mesh for the density of states): 22 s on 16 vCPUs (Intel Xeon)."]}}